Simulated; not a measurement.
{"formula": "CuIn5", "space_group": "I4/mcm", "property": "optical response and colour of a metal", "method": {"name": "r²SCAN", "program": "dft", "known_error": "In our tests on 21 metals, its reflectance near 633 nm missed the measured one by 4 percentage points in the median, but by 19 to 28 in copper, TiN and AuAl₂, and in an earlier test by 38 in VN."}, "notes": ["The spectrum is that of independent particles, without local fields or spin–orbit coupling. The free electrons' damping isn't calculated, but taken as 0.1 eV. The transitions between bands are smeared by 0.1 eV, and their lifetimes, which would smooth peaks and dips, are left out.", "A reflectance is a flat surface's at normal incidence, and the colour is that of its mirror reflection in daylight. They and ε are means over polarisations. The film is free-standing and has that mean ε, and the sunlight is AM1.5G. The sphere is far smaller than the wavelength, and a value for a range is a mean over photon energy.", "The lowest plasmon is taken as the first energy at which ε₁ rises through zero with an ε₂ under 2, or under 5 if that zero is sharp. The strongest peak of energy loss can lie far higher. Over 8 eV ε₁ often grazes zero, so the plasmon can be many eV wide, and another zero could have counted. Its energy hasn't been tested against measurement."], "structure": {"cell": {"a": 7.006, "c": 11.401}, "sites": [["Cu", "4a", 0, 0, 0.25], ["In", "4c", 0, 0, 0], ["In", "16l", 0.1542, 0.6542, 0.1421]], "relaxed_in": "r²SCAN", "starting_structure": "a calculated one from the Alexandria database"}, "values": {"unscreened_plasma_energy_of_free_electrons_eV": 6.4, "least_unscreened_plasma_energy_over_polarisations_eV": 5.66, "polarisation_of_plasmon_and_onset": "along c", "lowest_plasmon_eV": 11.58, "interband_onset_eV": null, "reflectance_percent": {"450 nm": 86, "550 nm": 86, "633 nm": 86, "650 nm": 86}, "permittivity_at_633_nm": {"ε1": -38, "ε2": 22}, "interband_ε2": {"0.5 eV": 194, "0.75 eV": 129, "1 eV": 89, "1.25 eV": 65, "1.5 eV": 40, "2 eV": 20, "3 eV": 6.2, "5 eV": 2.1}, "plasmonic_quality_−ε1/ε2_at_633_nm": 1.7, "colour_CIELAB": {"L*": 94, "a*": 0, "b*": 0, "C*": 0}, "sunlight_absorbed_by_an_opaque_piece_percent": 15, "daylight_through_a_10_nm_film_percent": 14, "width_of_hyperbolic_range_eV": 0.0, "absorption_of_a_small_sphere_in_water_um2_per_um3": {"400 to 700 nm": 5.3, "700 to 1350 nm": 1.3}, "mean_interband_ε2_from_800_to_2500_nm": 96}, "ground_state": {"method": "r²SCAN", "program": "dft", "energy_above_hull_meV_per_atom": 63, "magnetic_order": "none"}, "notes_on_the_results": {"notes": ["The free electrons' plasma energy is 6.40 eV (5.7 across c and 7.7 along c). The plasmon is given for light polarised along c, where the crystal conducts best. With the transitions between bands, the lowest plasmon lies at 11.58 eV, where that polarisation's ε₁ rises through zero and ε₂, with the free electrons' part, is 0.24.", "For light polarised along c, the ε₂ of the transitions between bands is already over 1 at 0.3 eV, the lowest energy that is looked at, so no onset is given. A clear window, in which it stays under 1 just above the plasmon, is looked for only where the plasmon lies under 5 eV.", "At 633 nm, depending on the polarisation, it reflects 84% across c and 89% along c, a contrast of 5 points.", "The absorption of a small sphere of it in water has no strong, clear peak between 0.5 and 5 eV, but rises to 116 μm² per μm³ by 5 eV. The sphere's plasmon needs ε₁ near −3.5 and a small ε₂."]}, "run_times": {"this_property": ["r²SCAN single point with independent-particle optics (12 atoms, 6×6×6 k-mesh, 168 bands, k·p interpolation between the k-points): 3.0 min on 4 vCPUs (Intel Xeon)."]}}